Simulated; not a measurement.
{"formula": "C12H8Br2N2O2Ru", "space_group": "Pc", "property": "effective masses", "method": {"name": "r²SCAN+rVV10 without spin–orbit coupling or phonons, as the bare bands' conductivity masses, averaged over each edge's carriers at 300 K", "program": "The DFT code and BoltzTraP2 26.3.1"}, "notes": ["A carrier's mass is the harmonic mean over directions.", "The distance to the next band is the least at one k-point, among the states within 0.1 eV of the edge.", "Values are capped at 50 mₑ. A heavier mass is only rough, and the interpolation's noise can make it far too light.", "Coordinates of k are in the reciprocal axes of the conventional cell.", "The remaining notes are on the crystal's structure and ground state.", "In a crystal of molecules, the gap in r²SCAN+rVV10 was typically 35 to 45% narrower than by G₀W₀ in our tests."], "values": {"electron_mass_mₑ": 6.3, "electron_masses_by_direction_mₑ": {"along b": 2.2, "at 4° from [10−1]": "over 50", "at 20° from the normal to the bc plane": "over 50"}, "electron_density_of_states_mass_mₑ": 9.6, "effective_density_of_conduction_states_at_300_K_per_cm3": 7.4e+20, "conduction_bottom_at": "zone-boundary point k = (0.5, 0.5, 0)", "distance_to_the_next_conduction_band_eV": 0.0, "hole_mass_mₑ": 4.3, "hole_masses_by_direction_mₑ": {"along c": 1.9, "along b": 6.2, "normal to the bc plane": "over 50"}, "hole_density_of_states_mass_mₑ": 5.5, "effective_density_of_valence_states_at_300_K_per_cm3": 3.3e+20, "valence_top_at": "Γ", "distance_to_the_next_valence_band_eV": 0.05}, "structure": {"cell": {"a": 8.26, "b": 6.865, "c": 13.265, "beta": 113.8}, "sites": [["N", "2a", 0, 0.0612, 0], ["N", "2a", 0.0081, 0.3945, 0.9012], ["H", "2a", 0.1348, 0.1673, 0.6011], ["H", "2a", 0.1542, 0.3859, 0.3707], ["H", "2a", 0.5572, 0.1115, 0.875], ["H", "2a", 0.5633, 0.3712, 0.8038], ["H", "2a", 0.5689, 0.1948, 0.472], ["H", "2a", 0.5904, 0.3198, 0.2213], ["H", "2a", 0.8677, 0.3392, 0.5901], ["H", "2a", 0.8964, 0.1951, 0.2527], ["Ru", "2a", 0.2239, 0.221, 0.0055], ["C", "2a", 0.0057, 0.1071, 0.5524], ["C", "2a", 0.0222, 0.4374, 0.3544], ["C", "2a", 0.3913, 0.0473, 0.0971], ["C", "2a", 0.405, 0.375, 1.0004], ["C", "2a", 0.6843, 0.0498, 0.9264], ["C", "2a", 0.6933, 0.4259, 0.8178], ["C", "2a", 0.6909, 0.1235, 0.4813], ["C", "2a", 0.7091, 0.3997, 0.2702], ["C", "2a", 0.8409, 0.1406, 0.9374], ["C", "2a", 0.8452, 0.3247, 0.8832], ["C", "2a", 0.8543, 0.2034, 0.5458], ["C", "2a", 0.8758, 0.3305, 0.2877], ["O", "2a", 0.4928, 0.0625, 0.653], ["O", "2a", 0.5182, 0.4684, 0.9972], ["Br", "2a", 0.2056, 0.0388, 0.8348], ["Br", "2a", 0.2145, 0.4174, 0.1657]], "relaxed_in": "r²SCAN+rVV10", "starting_structure": "a measured one from the Crystallography Open Database"}, "ground_state": {"method": "r²SCAN+rVV10", "program": "dft", "energy_above_hull_meV_per_atom": 202, "magnetic_order": "none"}, "notes_on_the_results": {"notes": ["Electrons, whose edge lies at the zone-boundary point k = (0.5, 0.5, 0): 2.20 mₑ along b, 68 at 4° from [10−1] and 150 at 20° from the normal to the bc plane, with a harmonic mean of 6.31. Their density-of-states mass, with all bands and valleys, is 9.56 mₑ. At the edge's own wavevector, the next band lies 0.01 eV higher. Among the states within 0.1 eV of the edge, that vertical distance falls to zero.", "Holes, whose edge lies at Γ: 1.87 mₑ along c, 6.25 along b and 410 normal to the bc plane, with a harmonic mean of 4.30. Their density-of-states mass, with all bands and valleys, is 5.54 mₑ. At the edge's own wavevector, the next band lies 0.18 eV lower. Among the states within 0.1 eV of the edge, that vertical distance falls to about 0.05 eV."], "on_the_method": {"known_error": "We have no test on crystals of molecules or on bands as narrow as its electrons' and holes', whose masses depend strongly on the functional, and whose real carriers often hop as small polarons."}}, "run_times": {"this_property": ["r²SCAN+rVV10 single point with band energies, 6 runs (54 atoms, 18 k-points): from 27 s (bands at 28 k-points) to 3.8 min (bands at 320 k-points) on 16 vCPUs (Intel Xeon), summing to 13 min.", "BoltzTraP2, band interpolation and Boltzmann transport (54 atoms, 6 bands, 408 irreducible k-points): 10 s on 4 vCPUs (AMD EPYC).", "Together these used 3.5 vCPU-hours."]}}